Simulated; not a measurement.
{"formula": "La3UO6Cl3", "space_group": "P6_3/m", "property": "infrared spectrum", "method": {"name": "r²SCAN, from the harmonic vibrations at Γ and the Born charges", "program": "dft", "known_error": "In our tests of r²SCAN on 200 measured infrared and Raman lines of 41 crystals, half of the frequencies were within 1.6% and nine in ten within 7%, soft ones worst, but no intensity was compared with a measurement."}, "notes": ["By symmetry, the optical modes are 7Ag + 5E1g + 8E2g, seen in Raman spectra alone; 5Au + 7E1u, seen in infrared spectra alone; and 6Bg + 7Bu + 5E2u, seen in neither.", "Only a few kinds of bond are examined in naming a mode's motion, so it may also stretch others.", "The lines are at their harmonic, transverse frequencies. Stability away from Γ wasn't calculated. Intensities are areas, averaged over directions and for a mole of the formula as it's written. A relative one has the largest as 100, and is null where symmetry forbids the line. Brackets give the direction of the field that is absorbed. Only the main shares of the kinetic energy are given.", "In our test on UO₂F₂, two programs' U–O stretches differed by 5 to 7%.", "The values leave out spin–orbit coupling.", "The remaining notes are on the crystal's structure and ground state.", "Where empty 5f levels set the gap, that in r²SCAN can be far narrower than a hybrid functional's, and we haven't tested it against measurement.", "With spin–orbit coupling a gap in r²SCAN is usually too narrow, so it needn't be nearer the real one than the gap without."], "values": {"infrared_active_lines": 12, "strongest_line_cm-1": 503, "its_intensity_km_per_mol": 2352, "total_intensity_km_per_mol": 9960, "highest_polar_longitudinal_frequency_cm-1": 589, "lines": [{"frequency_cm-1": 72, "symmetry": "E2g", "relative_intensity": null, "raman_active": true, "kinetic_energy": "La 46%, U 46%"}, {"frequency_cm-1": 75, "symmetry": "Bg", "relative_intensity": null, "raman_active": false, "kinetic_energy": "U 47%, La 44%"}, {"frequency_cm-1": 82, "symmetry": "E1u (⊥ c)", "relative_intensity": 20, "raman_active": false, "kinetic_energy": "La 52%, Cl 32%"}, {"frequency_cm-1": 85, "symmetry": "E2u", "relative_intensity": null, "raman_active": false, "kinetic_energy": "La 82%"}, {"frequency_cm-1": 89, "symmetry": "Bu", "relative_intensity": null, "raman_active": false, "kinetic_energy": "La 89%"}, {"frequency_cm-1": 93, "symmetry": "Ag", "relative_intensity": null, "raman_active": true, "kinetic_energy": "La 95%"}, {"frequency_cm-1": 99, "symmetry": "E2g", "relative_intensity": null, "raman_active": true, "kinetic_energy": "La 54%, Cl 43%"}, {"frequency_cm-1": 105, "symmetry": "E1g", "relative_intensity": null, "raman_active": true, "kinetic_energy": "La 77%, Cl 20%"}, {"frequency_cm-1": 115, "symmetry": "E2g", "relative_intensity": null, "raman_active": true, "kinetic_energy": "Cl 51%, La 45%"}, {"frequency_cm-1": 117, "symmetry": "Au (∥ c)", "relative_intensity": 0, "raman_active": false, "kinetic_energy": "Cl 45%, O 33%, U 20%"}, {"frequency_cm-1": 130, "symmetry": "E1u (⊥ c)", "relative_intensity": 10, "raman_active": false, "kinetic_energy": "Cl 45%, La 37%, U 16%"}, {"frequency_cm-1": 131, "symmetry": "Bu", "relative_intensity": null, "raman_active": false, "kinetic_energy": "Cl 78%, La 17%"}, {"frequency_cm-1": 136, "symmetry": "Ag", "relative_intensity": null, "raman_active": true, "kinetic_energy": "Cl 57%, La 43%"}, {"frequency_cm-1": 137, "symmetry": "Au (∥ c)", "relative_intensity": 29, "raman_active": false, "kinetic_energy": "Cl 40%, La 39%"}, {"frequency_cm-1": 144, "symmetry": "Bg", "relative_intensity": null, "raman_active": false, "kinetic_energy": "La 36%, O 36%, U 18%"}, {"frequency_cm-1": 144, "symmetry": "Bu", "relative_intensity": null, "raman_active": false, "kinetic_energy": "La 44%, Cl 38%, O 18%"}, {"frequency_cm-1": 146, "symmetry": "E1g", "relative_intensity": null, "raman_active": true, "kinetic_energy": "Cl 77%, La 20%"}, {"frequency_cm-1": 152, "symmetry": "E1u (⊥ c)", "relative_intensity": 29, "raman_active": false, "kinetic_energy": "La 55%, U 24%"}, {"frequency_cm-1": 157, "symmetry": "E2g", "relative_intensity": null, "raman_active": true, "kinetic_energy": "La 48%, U 37%"}, {"frequency_cm-1": 171, "symmetry": "E2u", "relative_intensity": null, "raman_active": false, "kinetic_energy": "Cl 87%"}, {"frequency_cm-1": 181, "symmetry": "Ag", "relative_intensity": null, "raman_active": true, "kinetic_energy": "Cl 89%"}, {"frequency_cm-1": 182, "symmetry": "Ag", "relative_intensity": null, "raman_active": true, "kinetic_energy": "La 53%, Cl 47%"}, {"frequency_cm-1": 183, "symmetry": "Bg", "relative_intensity": null, "raman_active": false, "kinetic_energy": "Cl 78%"}, {"frequency_cm-1": 185, "symmetry": "Bu", "relative_intensity": null, "raman_active": false, "kinetic_energy": "Cl 59%, La 37%"}, {"frequency_cm-1": 189, "symmetry": "E1u (⊥ c)", "relative_intensity": 25, "raman_active": false, "kinetic_energy": "Cl 92%"}, {"frequency_cm-1": 192, "symmetry": "E1g", "relative_intensity": null, "raman_active": true, "kinetic_energy": "O 96%", "motion": "turns UO₆ groups"}, {"frequency_cm-1": 193, "symmetry": "E2g", "relative_intensity": null, "raman_active": true, "kinetic_energy": "Cl 90%"}, {"frequency_cm-1": 195, "symmetry": "E2u", "relative_intensity": null, "raman_active": false, "kinetic_energy": "O 82%", "motion": "turns UO₆ groups"}, {"frequency_cm-1": 220, "symmetry": "Au (∥ c)", "relative_intensity": 6, "raman_active": false, "kinetic_energy": "O 64%, U 23%", "motion": "bends UO₆ groups"}, {"frequency_cm-1": 274, "symmetry": "Bg", "relative_intensity": null, "raman_active": false, "kinetic_energy": "O 77%", "motion": "bends UO₆ groups"}, {"frequency_cm-1": 290, "symmetry": "Bu", "relative_intensity": null, "raman_active": false, "kinetic_energy": "O 67%, Cl 21%", "motion": "turns UO₆ groups"}, {"frequency_cm-1": 300, "symmetry": "E1u (⊥ c)", "relative_intensity": 78, "raman_active": false, "kinetic_energy": "O 84%", "motion": "bends UO₆ groups"}, {"frequency_cm-1": 303, "symmetry": "Ag", "relative_intensity": null, "raman_active": true, "kinetic_energy": "O 97%", "motion": "turns UO₆ groups"}, {"frequency_cm-1": 306, "symmetry": "E2u", "relative_intensity": null, "raman_active": false, "kinetic_energy": "O 98%", "motion": "bends UO₆ groups"}, {"frequency_cm-1": 329, "symmetry": "Au (∥ c)", "relative_intensity": 72, "raman_active": false, "kinetic_energy": "O 82%, U 17%", "motion": "bends UO₆ groups"}, {"frequency_cm-1": 335, "symmetry": "Bg", "relative_intensity": null, "raman_active": false, "kinetic_energy": "O 78%, U 20%", "motion": "bends UO₆ groups"}, {"frequency_cm-1": 338, "symmetry": "E1g", "relative_intensity": null, "raman_active": true, "kinetic_energy": "O 99%", "motion": "bends UO₆ groups"}, {"frequency_cm-1": 378, "symmetry": "E2g", "relative_intensity": null, "raman_active": true, "kinetic_energy": "O 90%", "motion": "bends UO₆ groups"}, {"frequency_cm-1": 393, "symmetry": "E2g", "relative_intensity": null, "raman_active": true, "kinetic_energy": "O 98%", "motion": "bends UO₆ groups"}, {"frequency_cm-1": 395, "symmetry": "E2u", "relative_intensity": null, "raman_active": false, "kinetic_energy": "O 99%", "motion": "stretches U–O antisymmetrically"}, {"frequency_cm-1": 446, "symmetry": "Ag", "relative_intensity": null, "raman_active": true, "kinetic_energy": "O 99%", "motion": "bends UO₆ groups"}, {"frequency_cm-1": 456, "symmetry": "E1u (⊥ c)", "relative_intensity": 0, "raman_active": false, "kinetic_energy": "O 97%", "motion": "bends UO₆ groups"}, {"frequency_cm-1": 461, "symmetry": "E1g", "relative_intensity": null, "raman_active": true, "kinetic_energy": "O 99%", "motion": "stretches U–O antisymmetrically"}, {"frequency_cm-1": 485, "symmetry": "Au (∥ c)", "relative_intensity": 55, "raman_active": false, "kinetic_energy": "O 95%", "motion": "stretches U–O antisymmetrically"}, {"frequency_cm-1": 498, "symmetry": "Bu", "relative_intensity": null, "raman_active": false, "kinetic_energy": "O 99%", "motion": "bends UO₆ groups"}, {"frequency_cm-1": 503, "symmetry": "E1u (⊥ c)", "relative_intensity": 100, "raman_active": false, "kinetic_energy": "O 92%", "motion": "stretches U–O antisymmetrically"}, {"frequency_cm-1": 529, "symmetry": "Bg", "relative_intensity": null, "raman_active": false, "kinetic_energy": "O 94%", "motion": "stretches U–O antisymmetrically"}, {"frequency_cm-1": 571, "symmetry": "E2g", "relative_intensity": null, "raman_active": true, "kinetic_energy": "O 93%", "motion": "stretches U–O antisymmetrically"}, {"frequency_cm-1": 699, "symmetry": "Bu", "relative_intensity": null, "raman_active": false, "kinetic_energy": "O 99%", "motion": "stretches U–O symmetrically"}, {"frequency_cm-1": 703, "symmetry": "Ag", "relative_intensity": null, "raman_active": true, "kinetic_energy": "O 100%", "motion": "stretches U–O symmetrically"}]}, "structure": {"cell": {"a": 9.564, "c": 5.632}, "sites": [["La", "6h", 0.405, 0.0898, 0.25], ["U", "2c", "1/3", "2/3", 0.25], ["O", "12i", 0.1531, 0.5193, 0.0095], ["Cl", "6h", 0.0578, 0.8075, 0.25]], "relaxed_in": "r²SCAN", "starting_structure": "a calculated one from the Materials Project"}, "ground_state": {"method": "r²SCAN", "program": "dft", "energy_above_hull_meV_per_atom": 0, "magnetic_order": "none"}, "notes_on_the_results": {"notes": ["The Born charges, as means over directions and each element's atoms, are 4.34 for La, 6.39 for U, −2.51 for O and −1.45 for Cl. A line's dipole needn't follow from the mean Born charges, since their principal values run from −3.70 to −1.81 for O and from −1.91 to −0.98 for Cl."]}, "run_times": {"this_property": ["r²SCAN DFPT Γ-point phonons, permittivity and Born charges with their ground state (26 atoms, 45 k-points, 96-point k-mesh for the field's response in a reduced basis): 17 min on 16 vCPUs (Intel Xeon)."]}}